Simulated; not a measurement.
{"material": "HfGe₂ on InAlAs₂(110)", "family": "semiconductors under one contact", "design": {"semiconductor": "InAlAs2", "face": "(110)", "contact": "HfGe2"}, "name": "HfGe₂ on InAlAs₂(110)", "semiconductor": "InAlAs2", "semiconductor_face": "(110)", "contact": "HfGe2", "contact_structure": "C49", "contact_space_group": "Cmcm", "spin": "none, so any magnetic order is left out", "terminating_element": null, "segregated_element": null, "method": "Periodic cells of alternating semiconductor and contact, each with two interfaces and its own orientation of the contact, which takes the strain. The learned potential PET-MAD chose each cell's endings and arrangement. Our DFT code then relaxed all but the semiconductor's middle in r²SCAN (PAW, 480 eV). A barrier joins r²SCAN's Fermi level to the bulk's HSE06 band edges through the electrostatic potential in that middle, with spin–orbit coupling in the valence edge. It and the interface energy are means of the cell's two interfaces. The interface energy is against the bulk semiconductor and the strained contact, whose strain energy is the learned potential's, at the chemical potentials given, which are in the middle of any range that is left free, and against the pure element for any added atoms. That with no reservoir has each cell at the potentials that favour it least, of those that the two crystals allow with the difference between the two mixed elements held as given. A relaxation has settled once its forces are under 0.12 eV/Å and the next step promises under 0.03 eV, or once they are under 0.35 eV/Å and two steps have gained under 0.03 eV.", "check_against_measurements": {"summary": "The calculated electron barriers were compared with 84 published values, for cleanly laid metals and a few silicides on 16 semiconductors, and their difference between two semiconductors under one contact was 0.42 eV off (root mean square), or 0.38 eV without two partly finished cases. Diamond, SiC, GaN and ZnO were then set aside, as their barriers had been 0.6 to 1.2 eV off in separate checks of changing the contact, and on the other eleven it was 0.30 eV off, against 0.58 eV for predicting none, with barriers that were 0.16 eV too low on average, and nearly 0.4 eV on ZnS, ZnTe and CdTe. The difference between two contacts on one III–V crystal was worse than predicting none, and so was that between two nitrides or other such compounds on Si or Ge. On Ge, counting a later comparison, six of the seven contacts that were calculated under 0.35 eV measure 0.49 to 0.60. The ordered alloys, InAs, GaSb, AlSb, AlP, BP, BAs, BeTe, CdSe, the polar faces of CdS, compound contacts on any of these but Si and Ge, hole barriers, interface energies and the effect of changing the face are unchecked.", "properties": {"electron barrier": {"bar": "missed, with an error in a change of 0.42 eV, against a bar of 0.40 and 1.50 for predicting no change, once two partly finished cases are counted", "least_change_taken_as_resolved": "0.45 eV"}}, "failed": {"a barrier's change between two contacts on one III–V crystal": "an error in a change of 0.22 eV, against a bar of 0.40 and 0.17 for predicting no change", "a barrier's change between two nitrides or other such compounds on Si or Ge": "an error in a change of 0.36 eV, against a bar of 0.40 and 0.26 for predicting no change"}}, "notes": ["with one cell, the barrier is that of the arrangement found, and another search could give a different one", "arsenic's chemical potential is against its layers as r²SCAN relaxed them, which lie much further apart than in grey arsenic", "every interface is clean and at 0 K; the search lets the outer 3 to 4 Å of each crystal mix, which for a reactive metal can take up most or all of the contact, as that may be only 11 Å thick", "the search is short and can miss the lowest arrangement, and the barriers have no image lowering or band bending", "the k-mesh is shifted to leave out the zone's centre, so states at a band's very edge aren't sampled; a negative barrier means that the Fermi level lies in the band, and its size is rough", "VASP supplied the band edges' small steps from the k-mesh to the true extrema, and the spin–orbit shift", "the two mixed elements' chemical potentials differ as the energies of formation of InAs and AlAs do, or as nearly as the contact allows", "InAlAs₂ is an ordered crystal, which stands for the alloy with equal parts"], "electron_barrier_eV": 0.31, "hole_barrier_eV": 1.05, "hse06_band_gap_eV": 1.36, "interface_energy_J_per_m2": 0.67, "interface_energy_with_no_reservoir_J_per_m2": 1.09, "values_are": "means over the cells", "cells_without_a_result": 0, "barrier_standard_error_eV": 0.14, "barrier_standard_error_is": "from the 0.14 eV by which such a contact's cells usually scatter", "chemical_potentials_against_the_elements_eV": {"In": -0.37, "Al": -0.85, "As": -0.37, "Hf": -0.72, "Ge": -0.36}, "cells": [{"contact_face": "(021)", "contact_strains_percent": [3.9, -1.1], "area_angstrom2": 98.1, "formula": "Al24As53Ge51Hf32In28", "electron_barrier_eV": 0.31, "hole_barrier_eV": 1.05, "interface_energy_J_per_m2": 0.67, "rough_electron_barriers_at_the_semiconductors_upper_and_lower_faces_from_the_field_in_its_middle_eV": [0.2, 0.42], "k_mesh": [4, 4, 1], "largest_force_eV_per_angstrom": 0.103, "relaxation_settled": true, "thickest_mixed_layer_angstrom": 0.2, "contact_atoms": 83, "contact_atoms_over_3.6_angstrom_from_the_semiconductors": 58, "structure_from_the_learned_potential": {"lattice_angstrom": [[8.311, 5.901, 0.0], [-8.311, 5.901, 0.0], [-2.113, -1.152, 42.961]], "species": ["Ge", "Ge", "Ge", "Ge", "Ge", "Ge", "Ge", "Ge", "Ge", "Ge", "Ge", "Ge", "Hf", "Hf", "Hf", "Hf", "Hf", "Hf", "Ge", "As", "As", "In", "As", "In", "As", "As", "In", "In", "As", "Al", "Al", "Al", "Al", "As", "As", "As", "As", "As", "As", "As", "In", "In", "In", "In", "Al", "Al", "Al", "Al", "As", "As", "As", "As", "As", "As", "As", "As", "In", "In", "In", "In", "Al", "As", "Al", "As", "Al", "As", "Al", "As", "As", "As", "As", "As", "In", "In", "In", "In", "Al", "As", "Al", "As", "Al", "As", "Al", "As", "As", "As", "As", "As", "In", "In", "In", "In", "Al", "As", "Al", "As", "Al", "As", "Al", "As", "As", "As", "As", "As", "In", "In", "In", "In", "Al", "Al", "As", "Al", "Al", "As", "As", "As", "As", "In", "As", "As", "As", "In", "In", "Hf", "Hf", "In", "Ge", "Ge", "Hf", "Hf", "Hf", "Hf", "Hf", "Hf", "Ge", "Ge", "Ge", "Ge", "Ge", "Ge", "Ge", "Ge", "Ge", "Ge", "Ge", "Ge", "Hf", "Hf", "Hf", "Hf", "Hf", "Hf", "Ge", "Ge", "Ge", "Ge", "Ge", "Ge", "Ge", "Ge", "Ge", "Ge", "Ge", "Ge", "Hf", "Hf", "Hf", "Hf", "Hf", "Hf", "Ge", "Ge", "Ge", "Ge", "Ge", "Ge", "Ge", "Ge", "Ge", "Ge", "Ge", "Ge", "Hf", "Hf", "Hf", "Hf", "Hf", "Hf"], "cartesian_positions_angstrom": [[0.931, 5.178, -18.345], [0.97, 9.004, -18.287], [0.892, 1.204, -18.264], [-4.173, 7.159, -18.003], [4.057, 5.106, -17.818], [-4.174, 3.161, -17.73], [-1.688, 7.185, -17.261], [6.45, 5.082, -16.875], [-1.782, 3.215, -16.821], [-6.546, 5.085, -16.664], [1.68, 3.191, -16.61], [1.821, 7.157, -16.119], [-3.76, 5.35, -16.065], [4.601, 6.978, -15.991], [-3.841, 8.983, -16.007], [-0.272, 5.294, -15.894], [-0.24, 9.093, -15.853], [-0.249, 1.051, -15.762], [-5.823, 7.102, -15.148], [-2.041, 7.134, -14.8], [4.114, 4.944, -13.813], [2.104, 8.832, -13.785], [0.041, 10.805, -13.666], [-2.105, 2.554, -13.697], [-4.07, 4.423, -13.545], [-0.091, 4.387, -13.396], [2.167, 3.132, -13.285], [-2.107, 9.353, -13.105], [2.029, 7.282, -11.589], [-4.113, 5.827, -11.471], [4.133, 5.957, -11.452], [-0.02, 5.892, -11.433], [0.032, 11.84, -11.376], [-2.092, 7.299, -11.42], [6.243, 7.222, -11.368], [-6.143, 7.238, -11.366], [4.137, 4.568, -9.387], [-4.142, 4.538, -9.364], [0.028, 10.426, -9.356], [-0.0, 4.57, -9.34], [2.096, 8.814, -9.426], [-2.066, 2.948, -9.324], [-2.092, 8.871, -9.294], [2.078, 2.958, -9.293], [4.152, 5.906, -7.28], [-4.158, 5.886, -7.278], [0.003, 11.789, -7.275], [0.011, 5.909, -7.264], [2.084, 7.263, -7.302], [6.241, 7.236, -7.264], [-2.082, 7.239, -7.261], [-6.233, 7.234, -7.256], [-4.156, 4.554, -5.194], [0.0, 10.455, -5.194], [0.0, 4.554, -5.194], [4.156, 4.554, -5.194], [2.078, 8.852, -5.194], [-2.078, 8.852, -5.194], [-2.078, 2.951, -5.194], [2.078, 2.951, -5.194], [-4.156, 5.901, -3.117], [2.078, 7.249, -3.117], [8.311, 5.901, -3.117], [-2.078, 7.249, -3.117], [0.0, 5.901, -3.117], [6.233, 7.249, -3.117], [4.156, 5.901, -3.117], [-6.233, 7.249, -3.117], [-4.156, 4.554, -1.039], [0.0, 10.455, -1.039], [0.0, 4.554, -1.039], [4.156, 4.554, -1.039], [2.078, 8.852, -1.039], [-2.078, 8.852, -1.039], [-2.078, 2.951, -1.039], [2.078, 2.951, -1.039], [-4.156, 5.901, 1.039], [2.078, 7.249, 1.039], [8.311, 5.901, 1.039], [-2.078, 7.249, 1.039], [0.0, 5.901, 1.039], [6.233, 7.249, 1.039], [4.156, 5.901, 1.039], [-6.233, 7.249, 1.039], [-4.156, 4.554, 3.117], [0.0, 10.455, 3.117], [0.0, 4.554, 3.117], [4.156, 4.554, 3.117], [2.078, 8.852, 3.117], [-2.078, 8.852, 3.117], [-2.078, 2.951, 3.117], [2.078, 2.951, 3.117], [-4.156, 5.901, 5.194], [2.078, 7.249, 5.194], [8.311, 5.901, 5.194], [-2.078, 7.249, 5.194], [0.0, 5.901, 5.194], [6.233, 7.249, 5.194], [4.156, 5.901, 5.194], [-6.233, 7.249, 5.194], [4.164, 4.49, 7.192], [-4.154, 4.552, 7.277], [-0.022, 10.463, 7.284], [0.007, 4.537, 7.294], [2.062, 8.897, 7.207], [-2.072, 2.962, 7.254], [-2.065, 8.822, 7.301], [2.064, 2.912, 7.317], [4.216, 5.884, 9.174], [-4.14, 5.994, 9.267], [2.053, 7.084, 9.238], [0.03, 11.82, 9.334], [-0.139, 5.848, 9.368], [6.255, 7.27, 9.435], [-2.077, 7.324, 9.45], [-6.246, 7.305, 9.468], [4.276, 4.326, 11.052], [2.337, 8.949, 11.043], [-0.073, 10.268, 11.326], [-4.098, 4.781, 11.403], [-0.075, 4.74, 11.618], [-2.136, 3.049, 11.609], [1.933, 2.665, 11.855], [2.302, 5.967, 11.939], [6.104, 5.958, 12.047], [-2.473, 7.748, 12.122], [-7.319, 6.034, 12.923], [1.068, 7.969, 13.255], [4.046, 3.909, 13.783], [-4.371, 6.018, 13.812], [4.006, 8.019, 13.768], [-0.697, 6.003, 14.048], [-0.762, 9.883, 14.126], [-0.778, 1.935, 14.176], [2.039, 9.96, 14.629], [2.102, 5.886, 14.63], [2.045, 2.061, 14.677], [5.541, 5.952, 14.787], [-2.698, 4.073, 14.814], [-2.755, 7.929, 15.01], [-0.355, 4.012, 15.857], [-0.403, 7.913, 15.984], [7.815, 5.94, 16.034], [-5.431, 5.995, 16.356], [2.91, 7.921, 16.288], [2.904, 3.966, 16.326], [-2.651, 5.951, 17.026], [5.662, 7.948, 16.996], [-2.658, 9.921, 17.042], [1.015, 5.95, 17.299], [0.966, 2.032, 17.364], [0.999, 9.898, 17.324], [3.764, 5.986, 17.963], [-4.559, 7.929, 17.986], [-4.556, 3.993, 17.962], [7.052, 5.976, 18.441], [-1.242, 7.937, 18.412], [-1.196, 3.996, 18.357], [-7.099, 5.958, 19.269], [1.203, 7.924, 19.257], [1.212, 4.01, 19.268], [-3.749, 5.955, 19.65], [4.57, 7.929, 19.644], [4.561, 4.018, 19.664], [-0.989, 5.96, 20.339], [-0.988, 2.035, 20.357], [-0.983, 9.906, 20.356], [2.66, 5.977, 20.613], [-5.652, 7.949, 20.62], [2.658, 9.873, 20.618], [5.41, 5.956, 21.362], [-2.882, 7.955, 21.313], [-2.89, 3.976, 21.314], [-7.841, 5.96, 21.7], [0.453, 7.922, 21.702], [0.442, 4.01, 21.701], [-5.396, 5.969, 22.542], [2.828, 7.905, 22.654], [2.828, 4.033, 22.628], [-2.06, 5.966, 22.973], [-2.076, 2.048, 23.025], [-2.054, 9.884, 23.015], [0.715, 5.973, 23.65], [0.669, 2.03, 23.61], [0.71, 9.885, 23.63], [4.312, 5.963, 23.995], [-3.991, 8.016, 23.887], [-4.0, 3.937, 23.903]]}, "structure_relaxed_in_r2scan": {"lattice_angstrom": [[8.311, 5.901, 0.0], [-8.311, 5.901, 0.0], [-2.142, -1.179, 42.968]], "species": ["Ge", "Ge", "Ge", "Ge", "Ge", "Ge", "Ge", "Ge", "Ge", "Ge", "Ge", "Ge", "Hf", "Hf", "Hf", "Hf", "Hf", "Hf", "Ge", "As", "As", "In", "As", "In", "As", "As", "In", "In", "As", "Al", "Al", "Al", "Al", "As", "As", "As", "As", "As", "As", "As", "In", "In", "In", "In", "Al", "Al", "Al", "Al", "As", "As", "As", "As", "As", "As", "As", "As", "In", "In", "In", "In", "Al", "As", "Al", "As", "Al", "As", "Al", "As", "As", "As", "As", "As", "In", "In", "In", "In", "Al", "As", "Al", "As", "Al", "As", "Al", "As", "As", "As", "As", "As", "In", "In", "In", "In", "Al", "As", "Al", "As", "Al", "As", "Al", "As", "As", "As", "As", "As", "In", "In", "In", "In", "Al", "Al", "As", "Al", "Al", "As", "As", "As", "As", "In", "As", "As", "As", "In", "In", "Hf", "Hf", "In", "Ge", "Ge", "Hf", "Hf", "Hf", "Hf", "Hf", "Hf", "Ge", "Ge", "Ge", "Ge", "Ge", "Ge", "Ge", "Ge", "Ge", "Ge", "Ge", "Ge", "Hf", "Hf", "Hf", "Hf", "Hf", "Hf", "Ge", "Ge", "Ge", "Ge", "Ge", "Ge", "Ge", "Ge", "Ge", "Ge", "Ge", "Ge", "Hf", "Hf", "Hf", "Hf", "Hf", "Hf", "Ge", "Ge", "Ge", "Ge", "Ge", "Ge", "Ge", "Ge", "Ge", "Ge", "Ge", "Ge", "Hf", "Hf", "Hf", "Hf", "Hf", "Hf"], "cartesian_positions_angstrom": [[0.926, 5.183, -18.338], [0.946, 9.059, -18.295], [0.901, 1.22, -18.286], [-4.175, 7.174, -18.024], [4.094, 5.15, -17.839], [-4.146, 3.206, -17.787], [-1.707, 7.198, -17.262], [6.435, 5.121, -16.863], [-1.804, 3.233, -16.847], [-6.562, 5.098, -16.651], [1.668, 3.209, -16.63], [1.809, 7.159, -16.202], [-3.773, 5.38, -16.057], [4.591, 7.036, -15.985], [-3.845, 8.983, -16.034], [-0.293, 5.305, -15.882], [-0.267, 9.116, -15.862], [-0.228, 1.083, -15.786], [-5.83, 7.122, -15.161], [-2.049, 7.138, -14.804], [4.105, 4.99, -13.805], [2.121, 8.797, -13.828], [0.071, 10.794, -13.672], [-2.079, 2.516, -13.674], [-4.052, 4.395, -13.538], [-0.072, 4.38, -13.39], [2.194, 3.116, -13.301], [-2.116, 9.386, -13.148], [2.03, 7.281, -11.575], [-4.12, 5.828, -11.479], [4.124, 5.949, -11.446], [-0.022, 5.896, -11.447], [0.024, 11.826, -11.38], [-2.097, 7.314, -11.448], [6.237, 7.202, -11.321], [-6.163, 7.226, -11.361], [4.134, 4.558, -9.375], [-4.142, 4.538, -9.361], [0.025, 10.423, -9.343], [-0.002, 4.57, -9.341], [2.094, 8.815, -9.433], [-2.065, 2.952, -9.322], [-2.09, 8.86, -9.314], [2.074, 2.948, -9.305], [4.152, 5.904, -7.284], [-4.159, 5.887, -7.284], [0.003, 11.791, -7.276], [0.013, 5.906, -7.272], [2.085, 7.265, -7.295], [6.24, 7.239, -7.253], [-2.081, 7.24, -7.258], [-6.235, 7.237, -7.246], [-4.156, 4.554, -5.194], [0.0, 10.455, -5.194], [0.0, 4.554, -5.194], [4.156, 4.554, -5.194], [2.078, 8.852, -5.194], [-2.078, 8.852, -5.194], [-2.078, 2.951, -5.194], [2.078, 2.951, -5.194], [-4.156, 5.901, -3.117], [2.078, 7.249, -3.117], [8.311, 5.901, -3.117], [-2.078, 7.249, -3.117], [0.0, 5.901, -3.117], [6.233, 7.249, -3.117], [4.156, 5.901, -3.117], [-6.233, 7.249, -3.117], [-4.156, 4.554, -1.039], [0.0, 10.455, -1.039], [0.0, 4.554, -1.039], [4.156, 4.554, -1.039], [2.078, 8.852, -1.039], [-2.078, 8.852, -1.039], [-2.078, 2.951, -1.039], [2.078, 2.951, -1.039], [-4.156, 5.901, 1.039], [2.078, 7.249, 1.039], [8.311, 5.901, 1.039], [-2.078, 7.249, 1.039], [0.0, 5.901, 1.039], [6.233, 7.249, 1.039], [4.156, 5.901, 1.039], [-6.233, 7.249, 1.039], [-4.156, 4.554, 3.117], [0.0, 10.455, 3.117], [0.0, 4.554, 3.117], [4.156, 4.554, 3.117], [2.078, 8.852, 3.117], [-2.078, 8.852, 3.117], [-2.078, 2.951, 3.117], [2.078, 2.951, 3.117], [-4.156, 5.901, 5.194], [2.078, 7.249, 5.194], [8.311, 5.901, 5.194], [-2.078, 7.249, 5.194], [0.0, 5.901, 5.194], [6.233, 7.249, 5.194], [4.156, 5.901, 5.194], [-6.233, 7.249, 5.194], [4.16, 4.515, 7.2], [-4.16, 4.556, 7.275], [-0.025, 10.463, 7.273], [0.003, 4.541, 7.271], [2.056, 8.894, 7.222], [-2.073, 2.972, 7.254], [-2.078, 8.827, 7.319], [2.072, 2.921, 7.323], [4.208, 5.904, 9.221], [-4.142, 5.976, 9.301], [2.036, 7.078, 9.202], [0.017, 11.828, 9.338], [-0.152, 5.849, 9.364], [6.254, 7.273, 9.377], [-2.09, 7.33, 9.463], [-6.247, 7.297, 9.447], [4.262, 4.277, 11.001], [2.31, 8.932, 11.027], [-0.078, 10.306, 11.326], [-4.085, 4.722, 11.433], [-0.062, 4.728, 11.577], [-2.108, 2.981, 11.609], [1.958, 2.657, 11.84], [2.353, 5.956, 11.965], [6.018, 5.932, 12.039], [-2.453, 7.772, 12.146], [-7.282, 6.068, 12.947], [1.094, 7.975, 13.247], [4.069, 3.861, 13.796], [-4.362, 6.03, 13.791], [4.03, 8.03, 13.739], [-0.675, 6.017, 14.015], [-0.732, 9.897, 14.121], [-0.747, 1.955, 14.162], [2.065, 9.96, 14.626], [2.084, 5.84, 14.632], [2.046, 2.079, 14.703], [5.573, 5.95, 14.764], [-2.681, 4.067, 14.818], [-2.716, 7.906, 15.027], [-0.358, 4.013, 15.865], [-0.392, 7.921, 15.971], [7.871, 5.946, 16.016], [-5.417, 5.997, 16.361], [2.914, 7.921, 16.289], [2.909, 3.956, 16.345], [-2.65, 5.955, 17.038], [5.671, 7.954, 16.983], [-2.658, 9.901, 17.037], [1.008, 5.963, 17.293], [0.968, 2.04, 17.382], [1.005, 9.882, 17.323], [3.767, 5.98, 17.959], [-4.556, 7.924, 18.01], [-4.56, 3.986, 17.946], [7.045, 5.969, 18.414], [-1.236, 7.936, 18.426], [-1.204, 4.009, 18.373], [-7.099, 5.953, 19.268], [1.216, 7.917, 19.255], [1.224, 4.016, 19.264], [-3.756, 5.95, 19.653], [4.561, 7.937, 19.63], [4.553, 4.019, 19.665], [-1.002, 5.966, 20.352], [-0.988, 2.035, 20.343], [-0.984, 9.904, 20.351], [2.651, 5.979, 20.621], [-5.665, 7.954, 20.625], [2.653, 9.874, 20.625], [5.422, 5.961, 21.348], [-2.893, 7.955, 21.307], [-2.891, 3.978, 21.315], [-7.846, 5.96, 21.706], [0.447, 7.909, 21.711], [0.432, 4.028, 21.709], [-5.396, 5.968, 22.545], [2.842, 7.905, 22.608], [2.829, 4.033, 22.615], [-2.091, 5.963, 22.991], [-2.086, 2.026, 23.01], [-2.078, 9.903, 23.004], [0.666, 5.978, 23.688], [0.658, 2.049, 23.615], [0.679, 9.874, 23.644], [4.292, 5.972, 23.993], [-4.003, 8.023, 23.897], [-4.003, 3.916, 23.907]]}}], "notes_on_the_results": {"notes": ["the search could add or remove atoms at the chemical potentials given, as if from a reservoir, and the interface energy includes what that gained; had the two crystals been their only source, with pure elements left over or the alloy's proportions shifted, the same cells would give 1.09 J/m², or less if those elements reacted in turn"]}, "run_times": ["structure search with the learned potential PET-MAD (188 atoms): 1,142 s on 16 vCPUs (AMD EPYC).", "r²SCAN relaxation in our DFT code (188 atoms): 165 s on 60 vCPUs (Intel Xeon).", "r²SCAN single point in our DFT code (188 atoms): 1,959 s on 60 vCPUs (Intel Xeon)."]}